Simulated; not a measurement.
{"formula": "Ce3Ni2B2N3", "space_group": "I4/mmm", "property": "surface energy and work function", "of": {"face": "(1 0 1)", "termination": "half a plane of N, with Ce at 0.45 Å and Ni at 0.88 Å beneath it as cut"}, "method": {"name": "r²SCAN on a slab", "program": "dft", "known_error": "In our r²SCAN tests on four faces of Fe and Ni, work functions were 0.25 to 1.0 eV too low, and Fe's mean surface energy matched measurement; other magnets' are untested."}, "notes": ["The slab was started in the crystal's magnetic order, and no other was tried at the face.", "Its f electrons can settle in other orbitals than the crystal's, which isn't checked directly. In our tests that moved a metal's surface energy by about 0.1 J/m², and made an oxide's far too high.", "The surface stress is rough: in our test on one face of a metal, it went from 0.8 to 1.9 N/m with the mesh and the thickness.", "The moments are sizes, for each element's outermost atoms, however deep those lie. Each is within a sphere whose radius is about 0.4 of its atom's shortest bond, so a change in that bond at the face changes the value by that alone.", "The cut leaves half of one plane on each side, and a face that ends in a whole plane can have very different values.", "The cut breaks 19.0 Ce–Ce (3.58 to 3.62 Å), 19.0 Ce–N (2.53 to 2.58 Å), 5.4 Ce–Ni (3.06 Å), 5.4 Ni–B (2.14 Å) and 5.4 Ni–Ni (2.53 Å) bonds per nm², besides 10.9 Ce–B (2.85 Å) contacts, for the two new faces together.", "The slab is bare and stoichiometric. A learned potential (PET-OMat) chose its cut and starting positions, from which r²SCAN relaxed it. A reconstruction may have been missed, and no other thickness was tried.", "The remaining notes are on the crystal's structure and ground state.", "r²SCAN leaves the 4f electron of trivalent Ce at the Fermi level, which can make an insulator a metal. A partly filled 4f shell has several states in r²SCAN, and a calculation can end in one that is up to 0.1 eV per atom above the lowest.", "r²SCAN can give a metal moments that are too large, or that the real one lacks, and can choose the wrong order."], "caution": "Some of these results are doubtful; see the notes after them.", "structure": {"cell": {"a": 3.577, "c": 20.243}, "sites": [["Ce", "2a", 0, 0, 0], ["Ce", "4e", 0, 0, 0.3724], ["Ni", "4d", 0, 0.5, 0.25], ["B", "4e", 0, 0, 0.1923], ["N", "2b", 0, 0, 0.5], ["N", "4e", 0, 0, 0.1198]], "relaxed_in": "r²SCAN", "starting_structure": "a calculated one from the Materials Project", "slab": {"atoms": 60, "thickness_A": 10.6, "surface_cell": {"a": 7.15, "b": 10.43, "gamma": 99.9}}}, "values": {"surface_energy_J_per_m2": 1.89, "work_function_eV": 3.04, "tensile_surface_stress_averaged_over_directions_N_per_m": -0.2, "outer_atoms_move_out_from_slab_middle_A": {"N": -0.42}, "moment_within_spheres_of_topmost_atoms_μB": {"Ce": {"least": 0.62, "greatest": 0.97}}, "their_moment_within_spheres_in_the_crystal_μB": {"Ce": 0.51}}, "ground_state": {"method": "r²SCAN", "program": "dft", "energy_above_hull_meV_per_atom": 0, "magnetic_order": "ferromagnetic", "kind_of_order_is_decided_in_this_method": false}, "notes_on_the_results": {"notes": ["Those differ slightly, which adds to the error of any difference between the runs, and can by itself fail a check.", "Another cut of this face gives 1.94 J/m², as the mean of its two sides.", "The remaining notes are on the crystal's structure and ground state.", "The magnetic order is undecided, since the lowest states are too close to rank with confidence."]}, "run_times": {"this_property": ["The learned potential PET-OMat, first guess at the structure, which DFT may not use (10 atoms): 7 s on 4 vCPUs (Intel Xeon).", "The learned potential PET-OMat, screening and relaxations of candidate slabs, 4 runs: from 65 s (at most 96 atoms, 1 face) to 3.2 min (at most 96 atoms, 12 faces) on 16 vCPUs (AMD EPYC), summing to 7.2 min.", "r²SCAN relaxation in a fixed cell, 4 runs (spin-polarised, cell with vacuum): from 43 s (20 atoms, 121 k-points, 4 steps) to 15 min (40 atoms, 44 k-points, 7 steps) on 16 vCPUs (Intel Xeon), summing to 37 min.", "r²SCAN single point, 8 runs (spin-polarised): from 73 s (20 atoms, 256 k-points, cell with vacuum) to 8.8 min (60 atoms, 48 k-points, cell with vacuum) on 16 vCPUs (Intel Xeon), summing to 37 min.", "r²SCAN relaxation in a fixed cell, with its SCF unconverged (80 atoms, 22 k-points, spin-polarised, cell with vacuum): 2.7 h on 16 vCPUs (Intel Xeon).", "r²SCAN relaxation in a fixed cell, out of memory (80 atoms, 22 k-points, spin-polarised, cell with vacuum): 3 s on 32 vCPUs (Intel Xeon).", "r²SCAN relaxation in a fixed cell (80 atoms, 22 k-points, spin-polarised, cell with vacuum, 9 steps): 6.0 h on 16 vCPUs (Intel Xeon).", "r²SCAN single point, with its SCF unconverged, 2 runs (80 atoms, 48 k-points, spin-polarised, cell with vacuum): 80 min to 1.8 h each on 32 vCPUs (Intel Xeon).", "r²SCAN single point, out of memory (80 atoms, 48 k-points, spin-polarised, cell with vacuum): 3 s on 32 vCPUs (Intel Xeon).", "Together these used 260 vCPU-hours.", "These runs were for 5 cuts of its faces together."]}}